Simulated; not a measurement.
{"formula": "EuScGe2O7", "space_group": "C2", "property": "electric field gradients and quadrupole couplings", "method": {"name": "r²SCAN", "program": "dft", "known_error": "In our tests on 74 crystals, none a known magnet or with a U, 83 quadrupole couplings lay typically 10% from the measured ones, but small ones can be far off, and in four salts with nearly degenerate d orbitals Fe's Mössbauer splittings were mostly 1.6 to 3 times too large."}, "notes": ["The gradients are for atoms at rest. Vzz is the tensor's principal value of largest size. A coupling is the size of eQVzz/h, for the isotope's tabulated quadrupole moment Q (Stone, IAEA, INDC(NDS)-0833, 2021). A site's number counts its element's sites in the structure's order.", "Spin–orbit coupling is left out, which can move the gradients at and beside Eu. In our tests it moved some heavy elements' by next to nothing, and Bi's in Bi₂Se₃ by over half.", "The gradients are those of the magnetic state, whose order, uneven filling of the orbitals or slight distortion can give a site a gradient or an asymmetry that the structure's symmetry forbids. Where it makes a site's atoms differ, the largest is given. An NQR line leaves out the hyperfine field of that order, which would split it.", "The remaining notes are on the crystal's structure and ground state.", "r²SCAN puts Eu's filled 4f levels too high, which narrows the gap of a compound of divalent Eu or closes it, and its volume can be 5% too small. It also binds trivalent Eu too weakly, by about 0.6 eV for each Eu atom beyond its usual error, in our test against measurement.", "Beside the open 4f shell of trivalent Ce, Eu or Yb, the gap in r²SCAN usually opens at the 4f levels, and was 4 to 8 times too narrow in our tests on five oxides.", "r²SCAN can choose the wrong magnetic order, or give one to a crystal that really has none."], "caution": "Some of these results are doubtful; see the notes after them.", "structure": {"cell": {"a": 6.917, "b": 8.91, "c": 4.858, "beta": 101.21}, "sites": [["Eu", "2a", 0, 0, 0], ["Sc", "2a", 0, 0.6069, 0], ["Ge", "4c", 0.2245, 0.2898, 0.4151], ["O", "2b", 0, 0.2263, 0.5], ["O", "4c", 0.1066, 0.7961, 0.2686], ["O", "4c", 0.2069, 0.456, 0.2216], ["O", "4c", 0.2342, 0.6377, 0.7939]], "relaxed_in": "r²SCAN", "starting_structure": "a calculated one from the Alexandria database"}, "values": {"sites": {"Eu": {"Vzz_1e21_V_per_m2": null}, "Sc": {"Vzz_1e21_V_per_m2": -3.31, "asymmetry": 0.45, "Vzz_axis": "at 23° to its shortest bond (to O)", "isotope": "45Sc", "quadrupole_coupling_size_MHz": 17.6, "highest_NQR_line_MHz": 3.7}, "Ge": {"Vzz_1e21_V_per_m2": 6.44, "asymmetry": 0.36, "isotope": "73Ge", "quadrupole_coupling_size_MHz": 30.5, "highest_NQR_line_MHz": 5.03}, "O1": {"Vzz_1e21_V_per_m2": 10.8, "asymmetry": 0.44, "isotope": "17O", "quadrupole_coupling_size_MHz": 6.69, "highest_NQR_line_MHz": 1.94}, "O2": {"Vzz_1e21_V_per_m2": 8.93, "asymmetry": 0.32, "isotope": "17O", "quadrupole_coupling_size_MHz": 5.53, "highest_NQR_line_MHz": 1.63}, "O3": {"Vzz_1e21_V_per_m2": 9.39, "asymmetry": 0.29, "isotope": "17O", "quadrupole_coupling_size_MHz": 5.81, "highest_NQR_line_MHz": 1.72}, "O4": {"Vzz_1e21_V_per_m2": 8.01, "asymmetry": 0.17, "isotope": "17O", "quadrupole_coupling_size_MHz": 4.96, "highest_NQR_line_MHz": 1.48}}}, "ground_state": {"method": "r²SCAN", "program": "dft", "energy_above_hull_meV_per_atom": 13, "magnetic_order": "ferromagnetic", "kind_of_order_is_decided_in_this_method": false}, "notes_on_the_results": {"notes": ["In 10²¹ V/m², Vzz comes out as +18.5 (asymmetry 0.87) at Eu. That isn't given as a value, since the f shell isn't half full, and this calculation can't be relied on for which of its orbitals are filled.", "Where the asymmetry is near 1, Vzz's sign and axis say little.", "The remaining notes are on the crystal's structure and ground state.", "Its Eu has a moment of about 6 μB, which marks it as trivalent, or nearly so. The real trivalent ion has no moment in its ground state, since its orbital moment, which is left out here, cancels its spin. r²SCAN also puts its one empty majority-spin 4f level at or just above the Fermi level, which closes any real gap or makes it far too narrow.", "The magnetic order is undecided, since the lowest states are too close to rank with confidence.", "The gap depends on the order: in r²SCAN and on the same k-points, another state, with opposed spins and no net moment, has a gap that is 0.07 eV wider."]}, "run_times": {"this_property": ["r²SCAN single point with electric field gradients (11 atoms, 288 k-points, spin-polarised): 59 s on 16 vCPUs (Intel Xeon)."]}}